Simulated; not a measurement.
{"formula": "Sc2Cu6Al", "space_group": "P-3m1", "property": "optical response and colour of a metal", "method": {"name": "r²SCAN", "program": "dft", "known_error": "In our tests on 21 metals, its reflectance near 633 nm missed the measured one by 4 percentage points in the median, but by 19 to 28 in copper, TiN and AuAl₂, and in an earlier test by 38 in VN."}, "notes": ["The spectrum is that of independent particles, without local fields or spin–orbit coupling. The free electrons' damping isn't calculated, but taken as 0.1 eV. The transitions between bands are smeared by 0.1 eV, and their lifetimes, which would smooth peaks and dips, are left out.", "A reflectance is a flat surface's at normal incidence, and the colour is that of its mirror reflection in daylight. They and ε are means over polarisations. The film is free-standing and has that mean ε, and the sunlight is AM1.5G. The sphere is far smaller than the wavelength, and a value for a range is a mean over photon energy. The dip is the lowest clear local minimum from 390 to 750 nm, and its place is only rough.", "r²SCAN puts the filled d bands of Cu too high, so any transitions from them begin too low, in a true metal by some tenths of an eV.", "The lowest plasmon is taken as the first energy at which ε₁ rises through zero with an ε₂ under 2, or under 5 if that zero is sharp. The strongest peak of energy loss can lie far higher. Over 8 eV ε₁ often grazes zero, so the plasmon can be many eV wide, and another zero could have counted. Its energy hasn't been tested against measurement."], "structure": {"cell": {"a": 5.174, "c": 5.61}, "sites": [["Sc", "2d", "1/3", "2/3", 0.146], ["Cu", "6i", 0.1765, 0.8235, 0.6645], ["Al", "1a", 0, 0, 0]], "relaxed_in": "r²SCAN", "starting_structure": "a calculated one from the Alexandria database"}, "values": {"unscreened_plasma_energy_of_free_electrons_eV": 4.47, "least_unscreened_plasma_energy_over_polarisations_eV": 4.26, "polarisation_of_plasmon_and_onset": "along c", "lowest_plasmon_eV": 13.31, "interband_onset_eV": null, "reflectance_percent": {"450 nm": 45, "550 nm": 61, "633 nm": 72, "650 nm": 73}, "permittivity_at_633_nm": {"ε1": -12, "ε2": 11}, "dip_in_reflectance": {"wavelength_nm": 400, "reflectance_percent": 43}, "interband_ε2": {"0.5 eV": 107, "0.75 eV": 70, "1 eV": 51, "1.25 eV": 37, "1.5 eV": 21, "2 eV": 11, "3 eV": 9.0, "5 eV": 7.4}, "plasmonic_quality_−ε1/ε2_at_633_nm": 1.0, "colour_CIELAB": {"L*": 83, "a*": 3, "b*": 16, "C*": 16}, "sunlight_absorbed_by_an_opaque_piece_percent": 31, "daylight_through_a_10_nm_film_percent": 38, "width_of_hyperbolic_range_eV": 0.0, "absorption_of_a_small_sphere_in_water_um2_per_um3": {"400 to 700 nm": 25, "700 to 1350 nm": 3.2}, "mean_interband_ε2_from_800_to_2500_nm": 53}, "ground_state": {"method": "r²SCAN", "program": "dft", "energy_above_hull_meV_per_atom": 74, "magnetic_order": "none"}, "notes_on_the_results": {"notes": ["The free electrons' plasma energy is 4.47 eV (4.3 across c and 4.9 along c). The plasmon is given for light polarised along c, where the crystal conducts best. That polarisation's ε₁ first rises through zero at 2.73 eV, but with an ε₂ of 6.4 that is too damped to count as a plasmon. The lowest zero that is sharp, or has little loss, is the plasmon at 13.31 eV.", "For light polarised along c, the ε₂ of the transitions between bands is already over 1 at 0.3 eV, the lowest energy that is looked at, so no onset is given. A clear window, in which it stays under 1 just above the plasmon, is looked for only where the plasmon lies under 5 eV.", "At 633 nm, depending on the polarisation, it reflects 69% across c and 76% along c, a contrast of 7 points.", "The absorption of a small sphere of it in water has no strong, clear peak between 0.5 and 5 eV, but rises to 74 μm² per μm³ by 5 eV. The sphere's plasmon needs ε₁ near −3.5 and a small ε₂.", "From 2.73 eV to 3.55 eV, ε₁ is negative for one polarisation and positive for another, and that is the widest of several such stretches. But to count as hyperbolic it has to be larger in size than ε₂ in both, and no such range is 0.05 eV wide. Within that stretch it comes nearest at 3.06 eV, where ε is −2.3 + 10i across c and 1.8 + 7.6i along c.", "The remaining notes are on the crystal's structure and ground state.", "The crystal's relaxation began in space group C2/m with 9 atoms in the primitive cell, and ended within 0.03 Å of the higher symmetry of space group P-3m1."]}, "run_times": {"this_property": ["r²SCAN single point with independent-particle optics (9 atoms, 486 k-points, 122 bands, k·p interpolation between the k-points): 3.5 min on 4 vCPUs (Intel Xeon)."]}}